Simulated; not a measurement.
{"formula": "ScIrGa4Al", "space_group": "P4/mmm", "property": "plasma frequency and Fermi velocity", "method": {"name": "r²SCAN", "program": "The DFT code and BoltzTraP2 26.3.1", "known_error": "In our tests on 28 metals, its plasma frequencies missed the measured ones by 13% in the median and were mostly too high, most of all in the magnets Fe and FeSn, at 1.7 and 2.6 times the measured."}, "notes": ["BoltzTraP2 interpolated the bands from 405 irreducible k-points. The sums over the Fermi surface are at 300 K, without spin–orbit coupling. The plasma frequency is Drude's, unscreened. All electrons are taken to have one mean free path λ, which isn't calculated. Correlations that make electrons heavier are left out."], "structure": {"cell": {"a": 4.237, "c": 6.621}, "sites": [["Sc", "1a", 0, 0, 0], ["Ir", "1b", 0, 0, 0.5], ["Ga", "4i", 0, 0.5, 0.2927], ["Al", "1c", 0.5, 0.5, 0]], "relaxed_in": "r²SCAN", "starting_structure": "a calculated one from the Open Quantum Materials Database"}, "values": {"plasma_frequency_eV": 5.09, "rms_fermi_velocity_1e5_m_per_s": 7.53, "resistivity_times_mean_free_path_1e-16_ohm_m2": 15.1, "lowest_plasma_frequency_eV": 4.28, "highest_plasma_frequency_eV": 5.44, "resistivity_times_mean_free_path_along_best_axis_1e-16_ohm_m2": 13.4, "resistivity_times_mean_free_path_along_worst_axis_1e-16_ohm_m2": 20.6}, "ground_state": {"method": "r²SCAN", "program": "dft", "energy_above_hull_meV_per_atom": 64, "magnetic_order": "none"}, "notes_on_the_results": {"notes": ["The plasma frequency is 5.44 eV in the ab plane and 4.28 along c, with a root mean square of 5.09. On their own k-mesh, these sums have 0.30 states per eV and atom at the Fermi level.", "The resistivity times λ is 13.4 × 10⁻¹⁶ Ω m² in the ab plane and 20.6 along c, with a harmonic mean of 15.1."]}, "run_times": {"this_property": ["r²SCAN single point with band energies, 2 runs (7 atoms, 384 k-points): 8 s (bands at 75 k-points) and 13 s (bands at 168 k-points) on 4 vCPUs (AMD EPYC).", "r²SCAN single point with band energies, 3 runs (7 atoms, 384 k-points): from 7 s (bands at 320 k-points) to 8 s (bands at 405 k-points) on 16 vCPUs (AMD EPYC), summing to 23 s.", "BoltzTraP2, band interpolation and Boltzmann transport, 3 runs (7 atoms, 4 bands): from 10 s (405 irreducible k-points) to 12 s (168 irreducible k-points) on 4 vCPUs (AMD EPYC), summing to 34 s.", "Together these used 9.8 vCPU-minutes."]}}